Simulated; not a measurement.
{"step": "SiCl(CH3)2* → Si(CH3)2* + Cl*", "face": "W(110)", "about": "Part of a network of reactions for the thermal atomic layer deposition of W on itself. The slab was cut from the crystal at rev-vdW-DF2's lattice (a = 3.172 Å), and is 6.7 Å thick, with its lowest 50% of atoms held. In rev-vdW-DF2's tests of this slab with Cl, CO and an adatom, a finer k-mesh than the energies' moved an energy of adsorption by up to 0.04 eV (2.1%), a wider cell (where the site was the same) by 0.010 eV (0.5%), and more held layers by 0.02 eV (0.8%), where the percentages are of those energies' mean size.", "method": "Plane-wave PAW DFT in our DFT code. rev-vdW-DF2 made the structures and vibrations, from starts that learned potentials proposed, and r²SCAN+rVV10, optB88-vdW and RPBE are single points on those structures. optB88-vdW is close kin to rev-vdW-DF2, so their agreement shows little, and RPBE has no dispersion, so it binds large fragments too weakly. A star marks what is adsorbed. Each fragment is alone in its cell on a clean face, where a film that grows is crowded and rough. Energies are electronic, with no zero-point energy unless they say so. The slab is W64, with its lowest 32 atoms held, in a cell of 1.14 nm² by 25 Å, with a dipole correction. Its k-mesh is 3×3 for structures and 3×3 for energies, which are extrapolated from a Gaussian smearing of 0.2 eV. Each energy had a search for lower electronic states. rev-vdW-DF2's also tested for a magnet, and the other methods have spin only where it found one. Wavenumbers are with the slab held still, so by the reduced mass the stretch of a bond to one of its atoms is too low, by up to about half where that atom is much the lighter. Reactants and products are each at their lowest found, and apart, from runs that aren't among those timed here. Atoms count as bonded within 1.22 times the sum of their covalent radii plus 0.1 Å, and hollows of different stacking aren't told apart.", "search": "The learned potential PET-MAD began 18 scans and 40 guesses with the bonds half made, and refined the lowest, which it also tried at 24 other places. Another learned potential climbed from 32 copies of the lowest tops. DFT tried 2 of the lowest paths, and a lower one may exist. Moves between sites and conformers are taken to be faster than the step. One calculator jumped between all these structures, which is the likely cause of any warning on its trajectory's energy.", "known_errors": ["Against 15 barriers of small molecules on Ru, Rh, Ir and NiAl, derived from measurements (three are those of functionals that match molecular beams, one of them RPBE), the mean absolute error was 0.41 eV (46% of the mean size) in rev-vdW-DF2, 0.50 (55%) in r²SCAN+rVV10, 0.35 (39%) in optB88-vdW and 0.16 (18%) in RPBE. On average rev-vdW-DF2 put the 7 from the gas 0.56 eV (77%) too low, the 5 splittings on the surface 0.29 eV (31%) too low and the 3 recombinations 0.28 eV (22%) too high. In rev-vdW-DF2, 29 differences between them of over 0.2 eV (0.87 on average) were 58% off, and 86% had the right sign. So rev-vdW-DF2 missed our pass mark (0.2 eV and 25%, with differences under 50% off and 85% right in sign). RPBE met it. Trends between faces are barely tested. No measured case had a halogen, a precursor or a large ligand, or was on Mo or a silicide.", "A random 162 steps were searched again on PET-MAD alone, about three times as hard and from another seed. In rev-vdW-DF2 its top was over 0.1 eV lower (about 14% of a typical barrier) in 24, and that much higher in 11. Only 10 of the lower ones were converged saddles that lead to the products, and those were at most 0.5 eV lower.", "As a test of the program alone, VASP made r²SCAN+rVV10 single points on the same structures for 1099 steps of smaller fragments without spin. Its barriers differed from our DFT code's by a mean 0.004 eV (0.6% of their mean size), and by at most 0.03."], "outcome": "The top is a saddle that was converged on DFT's forces, with a negative curvature along its mode. DFT relaxations from its two sides gave the structures before and after it. Those could stop at 0.05 eV/Å, so either may be a shelf and no true minimum.", "top_above_the_reactants_eV": {"rev-vdW-DF2": 0.04, "r²SCAN+rVV10": 0.04, "optB88-vdW": 0.05, "RPBE": 0.07, "range": "0.03 eV, of values near zero (0.01 eV without RPBE)"}, "reaction_energy_eV": {"rev-vdW-DF2": -0.74, "r²SCAN+rVV10": -0.87, "optB88-vdW": -0.66, "RPBE": -0.66, "range": "0.21 eV, 29% of their mean size (0.21 eV without RPBE)", "signs": "agree"}, "rates": {"about": "By transition-state theory, at kT/h over the highest in free energy of the top and the two sides, with no tunnelling, diffusion or count of equivalent paths. Where two fragments meet, a constant is per site, and is to be multiplied by both coverages. The adsorbate's atoms vibrate harmonically on a rigid slab, with imaginary modes and those under 50 cm⁻¹ raised to that, which understates the entropy of what is loosely bound.", "°C": [200, 300, 400], "forward": {"rev-vdW-DF2_zero_point_change_to_the_top_eV": -0.01, "rev-vdW-DF2_prefactor_over_the_top_at_300_°C_per_s": "3.4e+12", "log10_rate_constant_per_s": {"rev-vdW-DF2": [12.2, 12.3, 12.3], "r²SCAN+rVV10": [12.2, 12.2, 12.3], "optB88-vdW": [12.1, 12.2, 12.3], "RPBE": [11.8, 12.0, 12.1], "range": [0.4, 0.3, 0.2], "range_without_RPBE": [0.1, 0.1, 0.0]}}, "backward": {"rev-vdW-DF2_zero_point_change_to_the_top_eV": 0.01, "rev-vdW-DF2_prefactor_over_the_top_at_300_°C_per_s": "4.5e+12", "log10_rate_constant_per_s": {"rev-vdW-DF2": [4.3, 5.7, 6.8], "r²SCAN+rVV10": [2.8, 4.5, 5.8], "optB88-vdW": [5.1, 6.4, 7.4], "RPBE": [4.8, 6.2, 7.1], "range": [2.3, 1.9, 1.6], "range_without_RPBE": [2.3, 1.9, 1.6]}}}, "in_rev-vdW-DF2": {"apart": {"SiCl(CH3)2*": "Si to 3 W; Cl to 1 W", "Si(CH3)2*": "Si to 4 W; C to 1 W", "Cl*": "Cl to 3 W"}, "along_the_path": {"before": {"eV_against_the_top_on_the_structures_mesh": -0.05, "parting_Si5–Cl10_Å": 2.27, "bonded": "Si to 3 W; Cl to 1 W"}, "top": {"eV_against_the_top_on_the_structures_mesh": 0.0, "parting_Si5–Cl10_Å": 2.38, "bonded": "Si to 3 W; Cl to 1 W"}, "after": {"eV_against_the_top_on_the_structures_mesh": -0.36, "parting_Si5–Cl10_Å": 3.23, "bonded": "Si to 3 W; Cl to 3 W"}}, "at_the_top": {"bonds_to_the_slab_Å": {"Si5–W(s)": [2.52, 2.86, 3.01], "Cl10–W(s)": [2.54]}, "own_bonds_Å": {"C1–Si5": 1.91, "Si5–C6": 1.89, "Si5–Cl10": 2.38}, "bader_charge_e": -0.42, "bader_charges_e": {"C1": -0.74, "Si5": 1.54, "C6": -0.69, "Cl10": -0.66}, "work_function_eV": {"clean": 5.02, "with_it": 4.39}, "d_band_centre_of_the_bonded_atoms_when_clean_eV": 0.0, "largest_move_of_a_slab_atom_Å": 0.07, "wavenumbers_cm-1": "47i 59 70 119 138 162 166 184 205 242 253 295 615 655 707 720 753 819 1215 1260 1315 1386 1394 1400 2687 2937 2945 3014 3016 3034", "structure_Å": "C1 0.00 0.00 2.87; H2 -0.20 0.99 3.31; H3 0.40 -0.69 3.63; H4 0.85 0.17 2.16; Si5 -1.67 -0.68 2.26; C6 -2.79 -0.66 3.77; H7 -3.14 0.37 3.93; H8 -2.25 -1.00 4.67; H9 -3.67 -1.29 3.61; Cl10 -0.98 -2.95 2.43; W(s) -1.86 -2.73 0.06; W(s) -2.75 -0.14 0.04; W(s) 0.03 -0.10 0.03"}}, "run_times": ["a search for a fragment's poses with the learned potential PET-MAD (74 atoms): 591 s on 16 vCPUs (Intel Xeon).", "a search for a step's saddles with the learned potential PET-MAD (74 atoms): 762 s on 16 vCPUs (AMD EPYC).", "rev-vdW-DF2 search for a saddle and its ends in our DFT code, with the learned potential PET-MAD choosing the steps, 2 runs (74 atoms): 367 to 1,625 s each on 16 vCPUs (AMD EPYC, Intel Xeon).", "rev-vdW-DF2 relaxation of a slab in our DFT code (64 atoms): 78 s on 16 vCPUs (Intel Xeon).", "rev-vdW-DF2 single point on a slab in our DFT code, with a search for lower electronic states, 3 runs (64 to 74 atoms): 122 to 1,353 s each on 16 vCPUs (AMD EPYC, Intel Xeon).", "r²SCAN+rVV10 single point on a slab in our DFT code, with a search for lower electronic states, 2 runs (64 to 74 atoms): 151 to 272 s each on 16 vCPUs (AMD EPYC, Intel Xeon).", "optB88-vdW single point on a slab in our DFT code, with a search for lower electronic states, 2 runs (64 to 74 atoms): 45 to 133 s each on 16 vCPUs (AMD EPYC, Intel Xeon).", "RPBE single point on a slab in our DFT code, with a search for lower electronic states, 2 runs (64 to 74 atoms): 29 to 66 s each on 16 vCPUs (AMD EPYC).", "searches for saddles and their ends with a learned potential, and not DFT (74 atoms): 31 s on one shared H100.", "rev-vdW-DF2 force constants of an adsorbate by finite differences in our DFT code, 2 runs (74 atoms): 809 to 1,695 s each on 16 vCPUs (AMD EPYC, Intel Xeon)."]}